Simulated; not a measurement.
{"formula": "HfPdAg", "space_group": "I4mm", "property": "orbital make-up of the electronic states", "method": {"name": "r²SCAN, with Löwdin's projections of the states", "program": "our DFT code", "known_error": "In our tests on 61 crystals, our DFT code and VASP agreed within 0.05 eV on a centre and 1 point on a share nine times in ten, but another choice of orbitals often changes a share by 10 to 60% of itself, and typically moves a centre by 0.1 eV, or by 0.3 for an early metal's d and 0.7 for a metal's p."}, "notes": ["Our DFT code projects the states on free atoms' orbitals, made orthogonal by Löwdin's method, and our own script averages over energy, so counts and shares are approximate.", "A shell's centre is the mean energy of the middle 80% of its filled states, over all its element's atoms, and its marks are the means around their 10% and 90% points. Its count includes its share of the bonds, so a formally empty shell has one too.", "Energies are from the Fermi level, and states are counted down to −12 eV, or −17 for Hf 5d. A shell may have gaps between its marks, so its centre is a mean and needn't be a level. Weight in a distant band can pull a mark far out, and the centre too.", "Densities of states are of both spins, and are converged to about 5%, except beside narrow peaks and in dips. Those at the Fermi level are averaged over about 0.1 eV, so beside a steep edge they take in its tail.", "The rest of the states lies in shells that aren't named, such as most elements' outer s, or in no orbital, as between the atoms. Most metals' empty p shells aren't projected on, so their neighbours' counts and shares take in part of that weight.", "These states are calculated without spin–orbit coupling, which would split Hf 5d."], "caution": "The crystal's structure or ground state is in some doubt; see the notes after the results.", "structure": {"cell": {"a": 3.47, "c": 8.749}, "sites": [["Hf", "2a", 0, 0, 0], ["Pd", "2a", 0, 0, 0.3471], ["Ag", "2a", 0, 0, 0.6752]], "relaxed_in": "r²SCAN", "starting_structure": "a calculated one, made by putting other elements into a structure from the Materials Project or the Crystallography Open Database and relaxing it with the learned potential PET-OMat"}, "values": {"filled_shells": {"Hf 5d": {"electrons_per_atom": 3.0, "centre_eV": -2.77, "lower_mark_eV": -6.0, "upper_mark_eV": -0.6}, "Pd 4d": {"electrons_per_atom": 9.2, "centre_eV": -3.57, "lower_mark_eV": -5.3, "upper_mark_eV": -2.4}, "Ag 4d": {"electrons_per_atom": 9.7, "centre_eV": -5.65, "lower_mark_eV": -6.3, "upper_mark_eV": -3.8}}, "states_at_the_fermi_level_per_eV_per_atom": 0.35, "mean_states_per_eV_per_atom_in_ranges_from_the_fermi_level": {"−1.5 to 0 eV": 0.45, "−0.3 to 0 eV": 0.32, "0 to 0.3 eV": 0.38, "0 to 1.5 eV": 0.48}, "shares_at_the_fermi_level_percent": {"Hf 5d": 55, "Pd 4d": 11, "Ag 4d": 3, "the rest": 32}, "states_at_the_fermi_level_per_eV_per_atom_of_its_element": {"Hf 5d": 0.57, "Pd 4d": 0.11, "Ag 4d": 0.027}}, "ground_state": {"method": "r²SCAN", "program": "our DFT code", "energy_above_hull_meV_per_atom": 15, "magnetic_order": "none"}, "notes_on_the_results": {"notes": ["Within 1.5 eV of the Fermi level the density of states, per eV and atom and averaged over about 0.1 eV, is highest (0.93) at the upper end of that range. Within 1.5 eV of the Fermi level it is lowest (0.29) at −0.40 eV.", "The remaining notes are on the crystal's structure and ground state.", "The crystal lies 15 meV per atom above another structure of this formula, one from OQMD in space group Cmcm."]}, "run_times": {"this_property": ["Our DFT code, r²SCAN single point with density of states (3 atoms, 11×11×11 k-mesh, 20×20×20 k-mesh for the density of states): 46 s on 4 vCPUs (AMD EPYC)."]}}